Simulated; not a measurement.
{"formula": "C10H12Cl2N2Si", "space_group": "C2/c", "property": "band gap under pressure", "method": {"name": "r²SCAN+rVV10, from cells of slightly less and more volume with the shape and atoms relaxed, at 0 K", "program": "dft", "known_error": "In our tests of r²SCAN on nine mostly stiff crystals without moments, the gap's dE/d ln V was on average 1.0 eV from the measured one and its dE/dP 7 meV per GPa, though a soft crystal's error per GPa can be many times that."}, "notes": ["Its molecules, chains or layers are only weakly bound to one another, so the modulus, and any slope per GPa, is rough.", "The remaining notes are on the crystal's structure and ground state.", "In a crystal of molecules, the gap in r²SCAN+rVV10 was typically 35 to 45% narrower than by G₀W₀ in our tests."], "structure": {"cell": {"a": 15.176, "b": 6.177, "c": 14.124, "beta": 119.93}, "sites": [["N", "8f", 0.1809, 0.1218, 0.0725], ["H", "8f", 0.0428, 0.1322, 0.7106], ["H", "8f", 0.0655, 0.3388, 0.574], ["H", "8f", 0.1085, 0.2527, 0.2538], ["H", "8f", 0.1583, 0.1667, 0.4895], ["H", "8f", 0.1981, 0.4002, 0.1599], ["H", "8f", 0.2111, 0.072, 0.9183], ["Si", "4c", 0.25, 0.25, 0], ["C", "8f", 0.0812, 0.0577, 0.6718], ["C", "8f", 0.095, 0.176, 0.5967], ["C", "8f", 0.1178, 0.1533, 0.1961], ["C", "8f", 0.1456, 0.0813, 0.5487], ["C", "8f", 0.1674, 0.2374, 0.1446], ["Cl", "8f", 0.108, 0.4513, 0.8912]], "relaxed_in": "r²SCAN+rVV10", "starting_structure": "a measured one from the Crystallography Open Database"}, "values": {"gap_slope_with_pressure_meV_per_GPa": null, "gap_slope_with_log_volume_eV": null, "least_direct_gap_slope_with_log_volume_eV": 1.28, "hydrostatic_bulk_modulus_GPa": 12.3}, "ground_state": {"method": "r²SCAN+rVV10", "program": "dft", "energy_above_hull_meV_per_atom": 236, "band_gap_eV": 3.64, "magnetic_order": "none"}, "notes_on_the_results": {"notes": ["With 2% less and more volume (steps of 0.02 in ln V), and the shape and atoms relaxed, the pressure changes by +0.27 and −0.23 GPa, which is a bulk modulus of 12.3 GPa. Each 1% of volume changes a by 0.36%, b by 0.16% and c by 0.22%, and the angles too.", "The r²SCAN+rVV10 gap changes by −27 meV when squeezed and by +17 meV when stretched. Those make no single slope, as the bottom of the conduction bands moves to another k-point when stretched. The squeezed side alone gives a dE/d ln V of 1.35 eV and the stretched side 0.85, and neither counts as a result.", "The least direct gap changes by −27 meV when squeezed and by +24 meV when stretched, so its dE/d ln V is 1.28 eV and its dE/dP is −104.2 meV per GPa."]}, "run_times": {"this_property": ["r²SCAN+rVV10 relaxation in a fixed cell, 9 runs (54 atoms, 80 k-points): from 18 s (3 steps) to 72 s (5 steps) on 16 vCPUs, summing to 6.0 min.", "r²SCAN+rVV10 single point with band energies, 3 runs (54 atoms, 24 k-points, bands at 34 k-points): 14 to 24 s each on 16 vCPUs (Intel Xeon), summing to 52 s.", "Together these used 1.8 vCPU-hours."]}}